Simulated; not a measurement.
{"material": "PbTiO₃/KTaO₃ on PbTiO₃(001)", "family": "junctions of perovskite oxides", "design": {"substrate": "PbTiO3", "face": "001", "first": "PbTiO3", "second": "KTaO3"}, "junction": "PbTiO₃/KTaO₃ on PbTiO₃(001)", "structure": "perovskite", "substrate": "PbTiO₃", "face": "(001)", "method": {"program": "dft", "version": "0.2.0 for most permittivities and relaxations of superlattices", "settings": "PAW at 520 eV. Each layer is relaxed in r²SCAN as a strained bulk crystal. Its band edges are those of a dielectric-dependent hybrid, which is PBE0 with its share of exact exchange set once to the inverse of the layer's electronic permittivity in r²SCAN. r²SCAN adds the shifts from a finer k-mesh and from spin–orbit coupling. The potentials at the atoms of an r²SCAN superlattice line up the two layers, whose middles are held while the interfaces relax, and the barriers are the mean of its two interfaces'."}, "check_against_measurements": {"summary": "The barrier for holes was compared with five measured junctions (Schafranek et al., 2011; Treske et al., 2015; Baniecki et al., 2017; Kim et al., 2019; Hoffmann et al., 2026), which are too few for a verdict. Two of the five are photoemission values that their authors think 0.3 and 0.4 eV too small, and two more junctions were left out since laboratories disagree. Its mean error was 0.58 eV in a value, more than the measured values' mean size of 0.34 eV, and 0.43 eV in a change between two junctions, which beats predicting no change (0.73 eV) only through one of the five. Two barriers calculated as 1.1 eV were measured as 0.16 and 0.30 eV, and one calculated as −0.54 eV as 0.15 eV. HSE06, which hadn't been chosen beforehand, did better on the same five, with 0.37 eV in a value and 0.16 eV in a change. The barrier for electrons did worse than predicting no change, with a mean error of 1.2 eV on six junctions, whose values were derived from valence offsets and gaps, or from tunnelling fits that their authors call underestimates (Kim et al., 2017 and 2019; Cho et al., 2021). Alloys and the gaps are unchecked.", "properties": {"barrier for holes": {"bar": "missed, with too few cases, an error in a change of 0.43 eV, against a bar of 0.35 and 0.73 for predicting no change, and an error in a value of 0.58 eV, against a bar of 0.17", "least_change_taken_as_resolved": "0.75 eV"}}, "failed": {"barrier for electrons": "an error in a change of 0.83 eV, against a bar of 0.13 and 0.27 for predicting no change"}}, "warnings": "An alloy is one small ordered cell, the interfaces are undoped, and the atoms don't vibrate. Whether a layer could be grown, or would relax its strain, separate or take another structure, is untested. Each bulk layer keeps a centre of inversion, so a ferroelectric is calculated unpolarised. The superlattice's free planes can polarise. In five junctions with a titanate, barring their moves in the plane changed the r²SCAN line-up by up to 0.05 eV. Relaxed in the DFT code's r²SCAN, eleven alloys' lattice constants lay from 0.1% below to 0.8% above the interpolated ones, so an alloy's strains can be out by that much. Two B cations in equal amounts are in rock-salt order, whose gap may be far from a random alloy's. The layers share an AO plane at one interface and a BO₂ plane at the other, and the barriers are the mean of the two. Those planes leave no charge even where the cations' valences differ, so any electron gas is left out.", "definitions": "The barrier for electrons is the second layer's conduction edge less the first's, and that for holes is the first's valence edge less the second's. Of the four methods, the last is the result, and the only one that the check against measurements speaks of. The substrate only sets the lattice in the plane. Strain is positive under tension, against a lattice that in an alloy is interpolated linearly between calculated ones.", "barriers_from_the_first_layer_into_the_second_eV": {"r²SCAN": {"electrons": 0.107, "holes": 0.687}, "HSE06": {"electrons": -0.053, "holes": 0.993}, "dielectric-dependent hybrid": {"electrons": 0.22, "holes": 1.251}, "that hybrid with spin–orbit coupling": {"electrons": 0.113, "holes": 1.245}}, "calculated_alignment": "straddling (type I)", "layers": [{"material": "PbTiO₃", "is_an_ordered_model_of_an_alloy": false, "strains_along_the_cell_vectors_in_the_plane_percent": [0.0, 0.0], "principal_strains_in_the_plane_percent": [-0.0, -0.0], "strain_along_the_growth_percent": -0.04, "mean_bonds_A": {"Ti–O": 1.969}, "mean_B_O_B_angles_degrees": {"in the plane": 175.1, "across the plane": 173.2}, "electronic_permittivity_r2scan": 7.59, "share_of_exact_exchange": 0.132, "orbitals_of_the_edges_r2scan": {"valence": {"O 2p": 0.735, "Pb 6s": 0.264}, "conduction": {"Ti 3d": 0.999}}, "gap_eV": {"r²SCAN": 1.869, "HSE06": 2.681, "dielectric-dependent hybrid": 2.5, "that hybrid with spin–orbit coupling": 2.467}, "structure_before_relaxing_A": {"symbols": ["O", "O", "O", "O", "O", "O", "O", "O", "O", "O", "O", "O", "Ti", "Ti", "Ti", "Ti", "Pb", "Pb", "Pb", "Pb"], "cell": [[5.564, 0.0, 0.0], [0.0, 5.564, 0.0], [0.0, 0.0, 7.869]], "positions": [[1.2519, 1.5301, -0.196717], [4.0339, 1.2519, 0.196717], [1.5301, 4.3121, -0.196717], [4.3121, 4.0339, 0.196717], [0.278211, 0.0, 1.96725], [2.503789, 2.782, 1.96725], [1.2519, 1.5301, 4.131217], [4.0339, 1.2519, 3.737783], [1.5301, 4.3121, 4.131217], [4.3121, 4.0339, 3.737783], [-0.278211, 0.0, 5.90175], [3.060211, 2.782, 5.90175], [0.0, 0.0, 0.0], [2.782, 2.782, 0.0], [0.0, 0.0, 3.9345], [2.782, 2.782, 3.9345], [2.782, 0.0, 1.96725], [0.0, 2.782, 1.96725], [2.782, 0.0, 5.90175], [0.0, 2.782, 5.90175]]}, "structure_after_relaxing_A": {"symbols": ["O", "O", "O", "O", "O", "O", "O", "O", "O", "O", "O", "O", "Ti", "Ti", "Ti", "Ti", "Pb", "Pb", "Pb", "Pb"], "cell": [[5.564, 0.0, 0.0], [0.0, 5.564, 0.0], [0.0, 0.0, 7.865504]], "positions": [[1.386644, 1.395378, 7.780727], [4.168644, 1.386622, 0.084777], [1.395356, 4.177378, 7.780727], [4.177356, 4.168622, 0.084777], [0.11745, 0.000307, 1.966376], [2.66455, 2.782307, 1.966376], [1.386644, 1.395378, 4.017528], [4.168644, 1.386622, 3.847975], [1.395356, 4.177378, 4.017528], [4.177356, 4.168622, 3.847975], [5.44655, -0.000307, 5.899128], [2.89945, 2.781693, 5.899128], [-0.0, 0.0, 0.0], [2.782, 2.782, 0.0], [-0.0, 0.0, 3.932752], [2.782, 2.782, 3.932752], [2.786169, -0.000458, 1.966376], [-0.004169, 2.781542, 1.966376], [2.777831, 0.000458, 5.899128], [0.004169, 2.782458, 5.899128]]}}, {"material": "KTaO₃", "is_an_ordered_model_of_an_alloy": false, "strains_along_the_cell_vectors_in_the_plane_percent": [-1.4, -1.4], "principal_strains_in_the_plane_percent": [-1.4, -1.4], "strain_along_the_growth_percent": 0.52, "mean_bonds_A": {"Ta–O": 1.98}, "mean_B_O_B_angles_degrees": {"in the plane": 179.9, "across the plane": 180.0}, "electronic_permittivity_r2scan": 4.87, "share_of_exact_exchange": 0.205, "orbitals_of_the_edges_r2scan": {"valence": {"O 2p": 1.0}, "conduction": {"Ta 5d": 1.0}}, "gap_eV": {"r²SCAN": 2.664, "HSE06": 3.621, "dielectric-dependent hybrid": 3.972, "that hybrid with spin–orbit coupling": 3.826}, "structure_before_relaxing_A": {"symbols": ["O", "O", "O", "O", "O", "O", "O", "O", "O", "O", "O", "O", "Ta", "Ta", "Ta", "Ta", "K", "K", "K", "K"], "cell": [[5.564, 0.0, 0.0], [0.0, 5.564, 0.0], [0.0, 0.0, 8.04779]], "positions": [[1.2519, 1.5301, -0.201205], [4.0339, 1.2519, 0.201205], [1.5301, 4.3121, -0.201205], [4.3121, 4.0339, 0.201205], [0.278186, 0.0, 2.011948], [2.503814, 2.782, 2.011948], [1.2519, 1.5301, 4.2251], [4.0339, 1.2519, 3.82269], [1.5301, 4.3121, 4.2251], [4.3121, 4.0339, 3.82269], [-0.278186, 0.0, 6.035843], [3.060186, 2.782, 6.035843], [0.0, 0.0, 0.0], [2.782, 2.782, 0.0], [0.0, 0.0, 4.023895], [2.782, 2.782, 4.023895], [2.782, 0.0, 2.011948], [0.0, 2.782, 2.011948], [2.782, 0.0, 6.035843], [0.0, 2.782, 6.035843]]}, "structure_after_relaxing_A": {"symbols": ["O", "O", "O", "O", "O", "O", "O", "O", "O", "O", "O", "O", "Ta", "Ta", "Ta", "Ta", "K", "K", "K", "K"], "cell": [[5.564, 0.0, 0.0], [0.0, 5.564, 0.0], [0.0, 0.0, 8.021435]], "positions": [[1.389737, 1.392251, 8.020857], [4.171737, 1.389749, 0.000578], [1.392263, 4.174251, 8.020857], [4.174263, 4.171749, 0.000578], [0.000682, 0.000157, 2.005359], [2.781318, 2.782157, 2.005359], [1.389737, 1.392251, 4.011295], [4.171737, 1.389749, 4.01014], [1.392263, 4.174251, 4.011295], [4.174263, 4.171749, 4.01014], [5.563318, -0.000157, 6.016076], [2.782682, 2.781843, 6.016076], [0.0, 0.0, 0.0], [2.782, 2.782, 0.0], [0.0, 0.0, 4.010718], [2.782, 2.782, 4.010718], [2.781973, 1.8e-05, 2.005359], [2.7e-05, 2.782018, 2.005359], [2.782027, -1.8e-05, 6.016076], [-2.7e-05, 2.781982, 6.016076]]}}], "superlattice": {"thicknesses_A": {"KTaO₃": 22.1, "PbTiO₃": 25.6}, "atoms_held": [1, 3, 6, 8, 11, 14, 17, 20, 23, 26, 29, 31, 34, 36, 39, 42, 45, 48, 51, 53, 56, 59, 63, 66, 70, 73, 76, 79, 82, 85, 89, 92, 95, 98, 102, 105, 108, 111, 115, 118], "structure_before_relaxing_A": {"symbols": ["O", "O", "O", "O", "O", "O", "O", "O", "O", "O", "O", "O", "O", "O", "O", "O", "O", "O", "O", "O", "O", "O", "O", "O", "O", "O", "O", "O", "O", "O", "O", "O", "O", "Ta", "Ta", "Ta", "Ta", "Ta", "Ta", "Ta", "Ta", "Ta", "Ta", "Ta", "K", "K", "K", "K", "K", "K", "K", "K", "K", "K", "K", "O", "O", "O", "O", "O", "O", "O", "O", "O", "O", "O", "O", "O", "O", "O", "O", "O", "O", "O", "O", "O", "O", "O", "O", "O", "O", "O", "O", "O", "O", "O", "O", "O", "O", "O", "O", "O", "O", "O", "Ti", "Ti", "Ti", "Ti", "Ti", "Ti", "Ti", "Ti", "Ti", "Ti", "Ti", "Ti", "Ti", "Pb", "Pb", "Pb", "Pb", "Pb", "Pb", "Pb", "Pb", "Pb", "Pb", "Pb", "Pb", "Pb"], "cell": [[5.564, 0.0, 0.0], [0.0, 5.564, 0.0], [0.0, 0.0, 47.621834]], "positions": [[1.389737, 1.392251, 47.621256], [1.389737, 1.392251, 8.020857], [1.389737, 1.392251, 16.042292], [4.171737, 1.389749, 8.022013], [4.171737, 1.389749, 16.043448], [1.392263, 4.174251, 47.621256], [1.392263, 4.174251, 8.020857], [1.392263, 4.174251, 16.042292], [4.174263, 4.171749, 8.022013], [4.174263, 4.171749, 16.043448], [0.000682, 0.000157, 2.005359], [0.000682, 0.000157, 10.026794], [0.000682, 0.000157, 18.048229], [2.781318, 2.782157, 2.005359], [2.781318, 2.782157, 10.026794], [2.781318, 2.782157, 18.048229], [1.389737, 1.392251, 4.011295], [1.389737, 1.392251, 12.03273], [1.389737, 1.392251, 20.054165], [4.171737, 1.389749, 4.01014], [4.171737, 1.389749, 12.031575], [4.171737, 1.389749, 20.05301], [1.392263, 4.174251, 4.011295], [1.392263, 4.174251, 12.03273], [1.392263, 4.174251, 20.054165], [4.174263, 4.171749, 4.01014], [4.174263, 4.171749, 12.031575], [4.174263, 4.171749, 20.05301], [5.563318, 5.563843, 6.016076], [5.563318, 5.563843, 14.037511], [2.782682, 2.781843, 6.016076], [2.782682, 2.781843, 14.037511], [2.782682, 2.781843, 22.058946], [0.0, 0.0, -0.0], [0.0, 0.0, 8.021435], [0.0, 0.0, 16.04287], [2.782, 2.782, 8.021435], [2.782, 2.782, 16.04287], [0.0, 0.0, 4.010718], [0.0, 0.0, 12.032153], [0.0, 0.0, 20.053588], [2.782, 2.782, 4.010718], [2.782, 2.782, 12.032153], [2.782, 2.782, 20.053588], [2.781973, 1.8e-05, 2.005359], [2.781973, 1.8e-05, 10.026794], [2.781973, 1.8e-05, 18.048229], [2.7e-05, 2.782018, 2.005359], [2.7e-05, 2.782018, 10.026794], [2.7e-05, 2.782018, 18.048229], [2.782027, 5.563982, 6.016076], [2.782027, 5.563982, 14.037511], [5.563973, 2.781982, 6.016076], [5.563973, 2.781982, 14.037511], [5.563973, 2.781982, 22.058946], [1.386644, 1.395378, 23.940545], [1.386644, 1.395378, 31.806049], [1.386644, 1.395378, 39.671553], [4.168644, 1.386622, 24.110099], [4.168644, 1.386622, 31.975603], [4.168644, 1.386622, 39.841107], [4.168644, 1.386622, 0.084777], [1.395356, 4.177378, 23.940545], [1.395356, 4.177378, 31.806049], [1.395356, 4.177378, 39.671553], [4.177356, 4.168622, 24.110099], [4.177356, 4.168622, 31.975603], [4.177356, 4.168622, 39.841107], [4.177356, 4.168622, 0.084777], [0.11745, 0.000307, 25.991698], [0.11745, 0.000307, 33.857202], [0.11745, 0.000307, 41.722706], [2.66455, 2.782307, 25.991698], [2.66455, 2.782307, 33.857202], [2.66455, 2.782307, 41.722706], [1.386644, 1.395378, 28.04285], [1.386644, 1.395378, 35.908354], [1.386644, 1.395378, 43.773858], [4.168644, 1.386622, 27.873297], [4.168644, 1.386622, 35.738801], [4.168644, 1.386622, 43.604305], [1.395356, 4.177378, 28.04285], [1.395356, 4.177378, 35.908354], [1.395356, 4.177378, 43.773858], [4.177356, 4.168622, 27.873297], [4.177356, 4.168622, 35.738801], [4.177356, 4.168622, 43.604305], [5.44655, 5.563693, 22.058946], [5.44655, 5.563693, 29.92445], [5.44655, 5.563693, 37.789954], [5.44655, 5.563693, 45.655458], [2.89945, 2.781693, 29.92445], [2.89945, 2.781693, 37.789954], [2.89945, 2.781693, 45.655458], [0.0, 0.0, 24.025322], [0.0, 0.0, 31.890826], [0.0, 0.0, 39.75633], [2.782, 2.782, 24.025322], [2.782, 2.782, 31.890826], [2.782, 2.782, 39.75633], [2.782, 2.782, 0.0], [0.0, 0.0, 27.958074], [0.0, 0.0, 35.823578], [0.0, 0.0, 43.689082], [2.782, 2.782, 27.958074], [2.782, 2.782, 35.823578], [2.782, 2.782, 43.689082], [2.786169, 5.563542, 25.991698], [2.786169, 5.563542, 33.857202], [2.786169, 5.563542, 41.722706], [5.559831, 2.781542, 25.991698], [5.559831, 2.781542, 33.857202], [5.559831, 2.781542, 41.722706], [2.777831, 0.000458, 22.058946], [2.777831, 0.000458, 29.92445], [2.777831, 0.000458, 37.789954], [2.777831, 0.000458, 45.655458], [0.004169, 2.782458, 29.92445], [0.004169, 2.782458, 37.789954], [0.004169, 2.782458, 45.655458]]}, "structure_after_relaxing_A": {"symbols": ["O", "O", "O", "O", "O", "O", "O", "O", "O", "O", "O", "O", "O", "O", "O", "O", "O", "O", "O", "O", "O", "O", "O", "O", "O", "O", "O", "O", "O", "O", "O", "O", "O", "Ta", "Ta", "Ta", "Ta", "Ta", "Ta", "Ta", "Ta", "Ta", "Ta", "Ta", "K", "K", "K", "K", "K", "K", "K", "K", "K", "K", "K", "O", "O", "O", "O", "O", "O", "O", "O", "O", "O", "O", "O", "O", "O", "O", "O", "O", "O", "O", "O", "O", "O", "O", "O", "O", "O", "O", "O", "O", "O", "O", "O", "O", "O", "O", "O", "O", "O", "O", "Ti", "Ti", "Ti", "Ti", "Ti", "Ti", "Ti", "Ti", "Ti", "Ti", "Ti", "Ti", "Ti", "Pb", "Pb", "Pb", "Pb", "Pb", "Pb", "Pb", "Pb", "Pb", "Pb", "Pb", "Pb", "Pb"], "cell": [[5.564, 0.0, 0.0], [0.0, 5.564, 0.0], [0.0, 0.0, 47.621834]], "positions": [[1.403675, 1.395877, 47.572481], [1.389737, 1.392251, 8.020857], [1.390501, 1.391465, 16.039386], [4.171737, 1.389749, 8.022013], [4.172722, 1.390468, 16.043029], [1.394539, 4.163546, 47.571848], [1.392263, 4.174251, 8.020857], [1.391664, 4.173425, 16.039314], [4.174263, 4.171749, 8.022013], [4.173862, 4.172114, 16.043035], [0.013131, 0.001586, 2.017211], [0.000682, 0.000157, 10.026794], [0.00548, -7.1e-05, 18.044446], [2.76855, 2.783958, 2.009413], [2.781318, 2.782157, 10.026794], [2.776779, 2.781991, 18.044418], [1.38862, 1.391398, 4.018467], [1.389737, 1.392251, 12.03273], [1.393154, 1.389319, 20.059789], [4.173274, 1.390316, 4.009092], [4.171737, 1.389749, 12.031575], [4.168221, 1.38566, 20.042267], [1.389549, 4.175943, 4.018524], [1.392263, 4.174251, 12.03273], [1.397684, 4.179142, 20.059882], [4.174262, 4.175143, 4.009176], [4.174263, 4.171749, 12.031575], [4.172559, 4.173934, 20.042223], [5.561042, 5.564629, 6.019338], [5.563318, 5.563843, 14.037511], [2.783909, 2.782586, 6.017364], [2.782682, 2.781843, 14.037511], [2.800547, 2.781728, 22.038818], [-0.004744, 0.002696, 0.054089], [0.0, 0.0, 8.021435], [0.000723, 1.6e-05, 16.042508], [2.782, 2.782, 8.021435], [2.782042, 2.782028, 16.042507], [-7.4e-05, 0.001218, 4.035166], [0.0, 0.0, 12.032153], [0.000272, -8.2e-05, 20.054644], [2.780543, 2.78324, 4.001517], [2.782, 2.782, 12.032153], [2.784687, 2.781885, 20.054645], [2.780103, 0.001854, 1.99086], [2.781973, 1.8e-05, 10.026794], [2.782356, -0.00013, 18.042942], [-0.001029, 2.783945, 1.990836], [2.7e-05, 2.782018, 10.026794], [0.00049, 2.781884, 18.043701], [2.782182, 5.56465, 6.018253], [2.782027, 5.563982, 14.037511], [5.563901, 2.782651, 6.018251], [5.563973, 2.781982, 14.037511], [5.564623, 2.782023, 22.110907], [1.415708, 1.367629, 24.015023], [1.386644, 1.395378, 31.806049], [1.414103, 1.363314, 39.679874], [4.154277, 1.370794, 24.071757], [4.168644, 1.386622, 31.975603], [4.201003, 1.414187, 39.826814], [4.170156, 1.407117, -0.004764], [1.415781, 4.196193, 24.015024], [1.395356, 4.177378, 31.806049], [1.363058, 4.150077, 39.679869], [4.154374, 4.192901, 24.071865], [4.177356, 4.168622, 31.975603], [4.15, 4.201399, 39.826589], [4.160088, 4.171505, -0.0053], [0.061435, 0.000148, 25.995329], [0.11745, 0.000307, 33.857202], [0.087791, 0.000816, 41.719948], [2.717161, 2.782042, 25.995317], [2.66455, 2.782307, 33.857202], [2.691789, 2.783213, 41.708311], [1.387504, 1.394916, 28.02355], [1.386644, 1.395378, 35.908354], [1.356298, 1.423769, 43.730802], [4.174043, 1.391986, 27.902838], [4.168644, 1.386622, 35.738801], [4.143523, 1.357667, 43.632097], [1.392121, 4.174055, 28.023429], [1.395356, 4.177378, 35.908354], [1.423042, 4.210433, 43.731003], [4.178465, 4.168044, 27.902658], [4.177356, 4.168622, 35.738801], [4.209066, 4.144231, 43.632425], [5.541182, 5.563796, 22.038865], [5.462484, 5.563894, 29.926353], [5.44655, 5.563693, 37.789954], [5.514218, 5.565901, 45.650667], [2.883159, 2.782068, 29.926226], [2.89945, 2.781693, 37.789954], [2.836733, 2.783431, 45.638289], [0.008539, 6.4e-05, 24.037897], [0.0, 0.0, 31.890826], [-0.003448, 0.000638, 39.737304], [2.777817, 2.782012, 24.037792], [2.782, 2.782, 31.890826], [2.786261, 2.782575, 39.773619], [2.785282, 2.784611, 0.091699], [-0.004242, 0.000228, 27.964791], [0.0, 0.0, 35.823578], [0.002835, 0.002137, 43.649428], [2.78895, 2.782201, 27.964736], [2.782, 2.782, 35.823578], [2.777425, 2.783907, 43.729515], [2.784516, 5.563811, 26.005889], [2.786169, 5.563542, 33.857202], [2.785293, 5.565016, 41.711248], [5.564106, 2.781877, 25.987763], [5.559831, 2.781542, 33.857202], [5.569978, 2.783533, 41.711249], [2.788394, 0.000121, 22.269535], [2.774594, 0.000522, 29.93076], [2.777831, 0.000458, 37.789954], [2.777699, 0.003293, 45.621647], [0.007301, 2.782574, 29.921777], [0.004169, 2.782458, 37.789954], [-0.008604, 2.785754, 45.621601]]}}, "run_times": ["r²SCAN relaxation of a strained layer in the DFT code, 4 runs (20 atoms): 29 to 36 s each on 16 vCPUs (AMD EPYC, Intel Xeon).", "r²SCAN bands and permittivity of a strained layer in the DFT code, 2 runs (20 atoms): 69 to 102 s each on 16 vCPUs (AMD EPYC, Intel Xeon).", "r²SCAN, HSE06, dielectric-dependent hybrid and spin–orbit levels of a strained layer in the DFT code, 2 runs (20 atoms): 115 to 275 s each on 16 vCPUs (AMD EPYC, Intel Xeon).", "r²SCAN relaxation of the superlattice (120 atoms): 313 s on 16 vCPUs (Intel Xeon)."]}